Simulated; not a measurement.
{"formula": "C12H16N2O5S", "space_group": "P-1", "property": "spin–orbit splittings at the band edges", "method": {"name": "r²SCAN with spin–orbit coupling", "program": "dft", "known_error": "In our tests on 11 semiconductors with no atom heavier than tellurium, r²SCAN's split-off energies were typically 5% under the measured ones (in Carrier and Wei, arXiv:cond-mat/0403409), while its gaps are usually too narrow, and its spin splittings have had only one test against measurement (Sakano et al., arXiv:1205.3005)."}, "notes": ["The bands, and so the gap, were made self-consistent with spin–orbit coupling, with no atom moved.", "The crystal has an inversion, which with time reversal keeps every level twofold, so no band's spins are split.", "Coordinates of k are in the reciprocal axes of the conventional cell.", "The remaining notes are on the crystal's structure and ground state.", "In a crystal of molecules, the gap in r²SCAN+rVV10 was typically 35 to 45% narrower than by G₀W₀ in our tests."], "values": {"r²SCAN_gap_without_the_coupling_eV": 3.6, "r²SCAN_gap_with_the_coupling_eV": 3.6, "valence_top_at": "near k = (0.5, −0.33, 0.17)", "conduction_bottom_at": "zone-boundary point k = (0.5, 0, 0)", "valence_spin_splitting_meV": 0, "valence_spin_splitting_coefficient_α_eV_Å": 0, "conduction_spin_splitting_meV": 0, "conduction_spin_splitting_coefficient_α_eV_Å": 0}, "structure": {"cell": {"a": 7.909, "b": 9.192, "c": 10.525, "alpha": 113.65, "beta": 105.85, "gamma": 93.99}, "sites": [["C", "2i", 0.0644, 0.2858, 0.4568], ["C", "2i", 0.1012, 0.2381, 0.5691], ["C", "2i", 0.133, 0.4688, 0.3487], ["C", "2i", 0.1799, 0.4154, 0.4677], ["C", "2i", 0.2037, 0.8106, 0.1699], ["C", "2i", 0.2549, 0.3198, 0.6913], ["C", "2i", 0.2386, 0.9695, 0.0336], ["C", "2i", 0.3009, 0.1196, 0.1795], ["C", "2i", 0.3343, 0.4948, 0.59], ["C", "2i", 0.3218, 0.9458, 0.3126], ["C", "2i", 0.3727, 0.4472, 0.7023], ["C", "2i", 0.4227, 0.0831, 0.2982], ["H", "2i", 0.0112, 0.1397, 0.5635], ["H", "2i", 0.0547, 0.7757, 0.6392], ["H", "2i", 0.0884, 0.7326, 0.9534], ["H", "2i", 0.0986, 0.3911, 0.9338], ["H", "2i", 0.1374, 0.988, 0.9506], ["H", "2i", 0.2046, 0.6283, 0.2882], ["H", "2i", 0.1833, 0.1577, 0.2087], ["H", "2i", 0.2325, 0.9919, 0.3766], ["H", "2i", 0.3089, 0.5111, 0.0112], ["H", "2i", 0.3511, 0.9398, -0.0077], ["H", "2i", 0.3693, 0.2177, 0.1666], ["H", "2i", 0.4236, 0.594, 0.5966], ["H", "2i", 0.4126, 0.8911, 0.3704], ["H", "2i", 0.4926, 0.5088, 0.7973], ["H", "2i", 0.4699, 0.1898, 0.4045], ["H", "2i", 0.4585, 0.9518, 0.7307], ["O", "2i", -0.0033, 0.4024, 0.2417], ["O", "2i", 0.1393, 0.6788, 0.1661], ["O", "2i", 0.1869, 0.1102, 0.7869], ["O", "2i", 0.2492, 0.5932, 0.3705], ["O", "2i", 0.4906, 0.2901, 0.9012], ["N", "2i", 0.1614, 0.8311, 0.0487], ["N", "2i", 0.2349, 0.3964, 0.9664], ["S", "2i", 0.2978, 0.2671, 0.8399]], "relaxed_in": "r²SCAN+rVV10", "starting_structure": "a measured one from the Crystallography Open Database"}, "ground_state": {"method": "r²SCAN+rVV10", "program": "dft", "energy_above_hull_meV_per_atom": 167, "magnetic_order": "none"}, "notes_on_the_results": {"notes": ["Without the coupling, neither edge is a threefold level that lies clear of the other bands, so no split-off energy is given.", "The remaining notes are on the crystal's structure and ground state.", "Its volume ends 6% smaller than in the measured structure from which it began. The calculation leaves out thermal and zero-point expansion."]}, "run_times": {"this_property": ["r²SCAN single point, 2 runs (72 atoms): 7 s (18 k-points) and 50 s (80 k-points) on 16 vCPUs.", "r²SCAN single point with band energies, 2 runs (72 atoms, 18 k-points): 39 s (bands at 78 k-points) and 65 s (bands at 68 k-points) on 16 vCPUs (Intel Xeon).", "r²SCAN+SOC single point with band energies (72 atoms, 18 k-points, with a search for the band edges over many further k-points): 66 s on 16 vCPUs (Intel Xeon).", "Together these used 61 vCPU-minutes."]}}